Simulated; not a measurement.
{"formula": "Li8PdO6", "space_group": "R-3", "property": "orbital make-up of the electronic states", "method": {"name": "r²SCAN, with Löwdin's projections of the states", "program": "our DFT code", "known_error": "In our tests on 61 crystals, our DFT code and VASP agreed within 0.05 eV on a centre and 1 point on a share nine times in ten, but another choice of orbitals often changes a share by 10 to 60% of itself, and typically moves a centre by 0.1 eV, or by 0.3 for an early metal's d and 0.7 for a metal's p."}, "notes": ["Our DFT code projects the states on free atoms' orbitals, made orthogonal by Löwdin's method, and our own script averages over energy, so counts and shares are approximate.", "A shell's centre is the mean energy of the middle 80% of its filled states, over all its element's atoms, and its marks are the means around their 10% and 90% points. Its count includes its share of the bonds, so a formally empty shell has one too.", "What a shell has below the lowest energy that is counted, as in the 2s bands of N, O and F, is left out, so its count can be short.", "Energies are from the valence-band top, and states are counted down to −12 eV. A shell may have gaps between its marks, so its centre is a mean and needn't be a level. Weight in a distant band can pull a mark far out, and the centre too.", "The shares of the highest filled and the lowest empty state are means over any states that are degenerate with them. Those within 0.3 eV can differ, since a flatter band nearby can outweigh that state.", "The rest of the states lies in shells that aren't named, such as most elements' outer s, or in no orbital, as between the atoms. Most metals' empty p shells aren't projected on, so their neighbours' counts and shares take in part of that weight.", "The remaining notes are on the crystal's structure and ground state.", "In our tests on compounds of Rh, Ir, Pd, Pt or Au with oxygen or a halogen, the gap in r²SCAN was typically 30 to 50% narrower than HSE06's, which may itself be too wide."], "values": {"filled_shells": {"Pd 4d": {"electrons_per_atom": 7.9, "centre_eV": -3.54, "lower_mark_eV": -4.9, "upper_mark_eV": -0.3}, "O 2p": {"electrons_per_atom": 5.3, "centre_eV": -2.06, "lower_mark_eV": -4.4, "upper_mark_eV": -0.6}}, "shares_within_0.3_eV_of_the_valence_band_top_percent": {"O 2p": 68, "Pd 4d": 29, "the rest": 3}, "shares_within_0.3_eV_of_the_conduction_band_bottom_percent": {"O 2p": 49, "Pd 4d": 42, "the rest": 10}, "shares_of_the_highest_filled_state_percent": {"O 2p": 68, "Pd 4d": 29, "the rest": 3}, "shares_of_the_lowest_empty_state_percent": {"O 2p": 45, "Pd 4d": 42, "the rest": 13}}, "structure": {"cell": {"a": 5.381, "c": 14.883}, "sites": [["Li", "6c", 0, 0, 0.342], ["Li", "18f", 0.0161, 0.3158, 0.2162], ["Pd", "3a", 0, 0, 0], ["O", "18f", 0.0123, 0.3159, 0.0799]], "relaxed_in": "r²SCAN", "starting_structure": "a calculated one, made by putting other elements into a structure from the Materials Project or the Crystallography Open Database and relaxing it with the learned potential PET-OMat"}, "ground_state": {"method": "r²SCAN", "program": "our DFT code", "energy_above_hull_meV_per_atom": 4, "magnetic_order": "none"}, "run_times": {"this_property": ["Our DFT code, r²SCAN single point with density of states (15 atoms, 6×6×6 k-mesh, 13×13×13 k-mesh for the density of states): 27 s on 16 vCPUs (Intel Xeon)."]}}